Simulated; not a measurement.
{"formula": "Co4Al3Si", "space_group": "P4/mmm", "property": "magnetic moments under pressure", "method": {"name": "r²SCAN, from cells of slightly less and more volume with the shape and atoms relaxed, at 0 K", "program": "dft", "known_error": "In our tests of r²SCAN on three strongly magnetic metals, the net moment's fall with pressure was within 12% of the measured one in two of them, but three times too small in YFe₂, and in 29 crystals whose d ln m/d ln V was 1 or more, another meta-GGA found no magnetic order in half, and typically differed by a factor of two in the rest."}, "notes": ["The remaining notes are on the crystal's structure and ground state.", "r²SCAN puts the magnetic metals Cr, Fe and Co too low in energy beside many of their compounds, so one that has been made can seem unstable, most of all where that element is among its competing phases.", "r²SCAN can give a metal moments that are too large, or that the real one lacks, and can choose the wrong order."], "values": {"log_moment_slope_with_log_volume": 1.56, "hydrostatic_bulk_modulus_GPa": 203}, "structure": {"cell": {"a": 2.798, "c": 11.334}, "sites": [["Co", "2g", 0, 0, 0.1271], ["Co", "2g", 0, 0, 0.3852], ["Al", "1c", 0.5, 0.5, 0], ["Al", "2h", 0.5, 0.5, 0.2524], ["Si", "1d", 0.5, 0.5, 0.5]], "relaxed_in": "r²SCAN", "starting_structure": "a calculated one from the Alexandria database"}, "ground_state": {"method": "r²SCAN", "program": "dft", "energy_above_hull_meV_per_atom": 13, "magnetic_order": "ferromagnetic"}, "notes_on_the_results": {"notes": ["With 2% less and more volume (steps of 0.02 in ln V), and the shape and atoms relaxed, in the same magnetic order, the pressure changes by +4.24 and −3.87 GPa, which is a bulk modulus of 203 GPa. Each 1% of volume changes a by 0.32% and c by 0.36%.", "The integral of the spin density's size, which is 0.31 μB per atom, changes by −3.03% when squeezed and by +3.19% when stretched, so d ln m/d ln V is 1.56. The net moment changes by −0.031 and +0.034 μB per formula unit."]}, "run_times": {"this_property": ["r²SCAN relaxation in a fixed cell, 5 runs (8 atoms, 972 k-points, spin-polarised): from 13 s (3 steps) to 19 s (4 steps) on 16 vCPUs (AMD EPYC), summing to 77 s."]}}